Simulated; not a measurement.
{"material": "amorphous Sb₄₂Te₅₈", "family": "infrared chalcogenide glasses", "design": {"base": "Te", "second": "Sb", "second_percent": 42, "third": null, "third_percent": 0, "fourth": null, "fourth_percent": 0}, "nominal_atomic_percent": {"Sb": 42.0, "Te": 58.0}, "method": "One cell of this glass, which learned potentials quenched from the melt and DFT then relaxed. One cell's values scatter about the glass's. The melts were cooled under a load, which was chosen to bring six trial glasses near their measured densities. So fast a quench leaves more disorder than a real glass has, and the composition may really crystallise or unmix. VASP then calculated the cells in r²SCAN+rVV10 at one k-point, without spin. A cell counts as relaxed if no force is over 0.15 eV/Å. A learned potential proposes how the ions follow a strain or a field, and directions in which it slides are pinned. That can leave one cell's modulus a fifth too high. The moduli are Voigt's averages, an upper bound. Neighbours are counted within 0.4 Å of the sum of their covalent radii but not across four-membered rings, and their means are over the atoms. The mean bond length averages each kind of bond's median. The formation energy is from the elements' crystals and molecules, whose runs had their own cutoff and k-meshes, with no correction. The electrons' responses are plain r²SCAN's. The spectrum is of independent electrons on a finer mesh, with the empty bands raised by HSE06's shift. Tauc's line is fitted where α is 100,000 to 400,000 per cm. The index is at 1550 nm, from that spectrum alone. The index leaves out the defects' absorption, below the Tauc gap or under 0.25 eV in r²SCAN. A nearly gapless cell's index can be a fifth from the others'.", "check_against_measurements": {"summary": "Against measurements on chalcogenide films and glasses, this method's mean error, and its root-mean-square error in a change, were: density 3% low and 4% (32 cases, and 1 with no value); Young's modulus 14% low and 20% (32 cases); index 7% high and 11% (18 cases); dielectric constant κ 4% high and 24% (8 cases, and 2 with no value); Tauc gap 22% low and 29% (27 cases). Over amorphous materials of all sorts, they were 1% high and 2% for 50 bond lengths, and 1% high and 13% for 53 coordination numbers. Between like materials the Tauc gap did no better than predicting no change. There were too few cases to judge dielectric constant κ. No formation energy or thermal conductivity was compared.", "properties": {"density": {"bar": "met", "least_change_taken_as_resolved": "10%"}, "Young's modulus": {"bar": "missed, with an error in a change of 20%, against a bar of 13% and 44% for predicting no change", "least_change_taken_as_resolved": "22%"}, "refractive index": {"bar": "missed, with an error in a change of 11%, against a bar of 3.5% and 22% for predicting no change", "least_change_taken_as_resolved": "13%"}, "mean bond length": {"bar": "missed, with an error in a change of 2.7% among films, against a bar of 2% and 22% for predicting no change", "least_change_taken_as_resolved": "4%"}, "mean coordination number": {"bar": "missed, with an error in a change of 13% (15% among films), against a bar of 10% and 69% for predicting no change", "least_change_taken_as_resolved": "17%"}}, "failed": {"Tauc gap, between like materials": "an error in a change of 29%, against a bar of 9% and 24% for predicting no change"}}, "atoms_in_the_cell": {"Sb": 42, "Te": 58}, "density_g_per_cm3": 5.856, "youngs_modulus_gpa": 22.347, "mean_coordination": 2.58, "mean_bond_length_angstrom": 2.894, "formation_energy_ev_per_atom": -0.003, "bulk_modulus_gpa": 18.33, "shear_modulus_gpa": 8.616, "failures": [], "structure_from_the_learned_potential": {"cubic_cell_side_angstrom": 15.085, "positions_angstrom": {"Sb": [[13.642, 12.303, 0.748], [0.603, 9.429, 1.99], [8.167, 14.046, 12.652], [1.995, 13.09, 13.488], [8.59, 4.228, 1.233], [1.013, 2.543, 13.663], [11.496, 3.825, 1.814], [5.792, 4.473, 3.885], [2.794, 6.479, 0.924], [13.636, 1.243, 1.614], [4.199, 0.937, 6.42], [5.238, 14.988, 0.127], [0.656, 12.303, 2.782], [7.911, 9.705, 12.474], [9.002, 3.175, 12.54], [12.844, 14.985, 10.853], [1.468, 2.76, 9.393], [9.606, 6.181, 7.981], [10.57, 11.12, 9.323], [0.015, 6.132, 3.549], [9.477, 14.69, 4.038], [7.905, 13.264, 7.53], [0.824, 9.582, 9.536], [12.716, 9.702, 4.868], [7.565, 10.644, 4.272], [14.498, 12.708, 7.639], [10.998, 6.822, 12.152], [5.769, 6.026, 12.832], [13.324, 5.248, 0.079], [8.895, 12.161, 0.908], [6.233, 3.153, 9.672], [10.578, 1.554, 7.465], [2.083, 8.3, 13.03], [12.249, 11.024, 11.686], [6.802, 7.885, 1.341], [6.731, 9.14, 8.041], [3.014, 0.465, 2.816], [14.699, 5.585, 10.496], [3.734, 6.576, 9.321], [12.633, 4.419, 6.146], [2.744, 13.827, 9.474], [5.425, 14.955, 12.337]], "Te": [[3.835, 3.767, 8.116], [2.969, 6.672, 3.686], [5.342, 5.281, 0.772], [0.289, 4.282, 5.641], [13.096, 2.566, 8.361], [0.304, 8.743, 4.842], [3.6, 9.188, 10.823], [9.369, 9.655, 2.142], [6.817, 4.486, 6.616], [8.402, 6.459, 13.774], [14.771, 0.037, 14.391], [13.576, 12.379, 4.681], [6.652, 11.378, 14.465], [3.586, 13.641, 5.004], [7.93, 11.797, 10.524], [13.282, 10.161, 7.968], [0.934, 7.061, 8.217], [12.027, 6.15, 3.483], [7.584, 0.542, 6.012], [0.399, 3.825, 1.291], [2.427, 1.034, 11.387], [12.854, 9.619, 1.755], [11.81, 1.049, 5.017], [1.994, 11.284, 7.527], [11.521, 13.463, 12.826], [6.665, 6.062, 10.011], [5.425, 14.946, 8.967], [13.833, 7.886, 11.816], [14.901, 12.991, 10.613], [6.943, 13.066, 2.801], [8.355, 6.284, 3.157], [3.267, 2.939, 4.253], [1.472, 0.663, 7.378], [8.861, 8.503, 6.298], [0.526, 10.65, 13.721], [3.422, 12.834, 0.801], [11.707, 14.091, 1.749], [0.291, 0.391, 3.694], [3.479, 2.133, 0.245], [9.49, 3.972, 5.881], [10.645, 4.426, 10.553], [9.755, 8.323, 10.126], [11.577, 13.912, 8.547], [2.054, 5.08, 11.896], [8.497, 0.721, 15.023], [8.944, 0.978, 10.728], [4.46, 7.891, 6.894], [7.288, 2.284, 2.926], [10.005, 12.392, 5.64], [4.282, 12.392, 11.759], [11.017, 1.852, 14.134], [3.898, 8.98, 0.044], [5.452, 3.194, 12.425], [13.345, 3.644, 12.832], [5.809, 11.519, 6.69], [12.375, 6.721, 7.738], [5.278, 9.15, 3.407], [10.498, 9.858, 13.662]]}}, "structure_relaxed_by_dft": {"cubic_cell_side_angstrom": 15.253, "positions_angstrom": {"Sb": [[13.894, 12.489, 0.723], [0.689, 9.584, 1.985], [8.1, 13.968, 12.896], [2.086, 13.027, 13.729], [8.858, 4.322, 1.302], [1.06, 2.585, 13.985], [11.671, 3.984, 2.161], [6.014, 4.72, 4.077], [2.931, 6.531, 0.91], [13.704, 1.216, 1.725], [4.162, 1.055, 6.463], [5.184, 15.228, 0.205], [0.716, 12.467, 2.813], [8.093, 9.732, 12.418], [8.892, 2.707, 13.139], [13.319, 15.046, 10.971], [1.689, 2.879, 9.549], [9.701, 6.418, 8.069], [10.754, 11.507, 9.301], [0.075, 6.133, 3.692], [9.616, 15.013, 3.993], [8.064, 13.578, 7.497], [0.667, 9.609, 9.554], [12.816, 9.809, 4.799], [7.73, 10.916, 4.238], [14.674, 12.738, 7.5], [10.701, 6.493, 12.139], [5.857, 5.858, 12.887], [13.328, 5.368, 0.22], [9.109, 12.173, 0.679], [6.674, 2.442, 9.711], [10.531, 1.729, 7.626], [1.821, 8.152, 13.172], [12.339, 11.129, 11.725], [6.838, 8.081, 1.444], [6.91, 9.456, 8.039], [2.742, 0.581, 2.868], [14.997, 5.682, 10.385], [3.904, 6.713, 9.429], [12.825, 4.465, 6.326], [2.563, 13.98, 9.535], [5.384, 14.958, 12.524]], "Te": [[4.159, 3.72, 8.386], [2.942, 6.8, 3.699], [5.522, 5.432, 1.002], [0.354, 4.357, 5.869], [13.007, 2.726, 8.65], [0.266, 8.842, 4.828], [3.264, 9.256, 11.0], [9.574, 9.837, 2.197], [7.017, 4.523, 6.795], [8.421, 6.688, 13.94], [15.115, 0.054, 14.799], [13.708, 12.5, 4.652], [6.792, 11.28, 14.529], [3.748, 13.973, 4.808], [8.093, 12.0, 10.607], [13.293, 10.268, 7.871], [0.904, 7.151, 8.147], [12.139, 6.313, 3.722], [7.591, 0.607, 5.893], [0.311, 3.899, 1.306], [2.191, 0.94, 11.518], [13.106, 9.815, 1.698], [11.905, 1.048, 5.294], [1.981, 11.336, 7.54], [11.84, 13.62, 12.886], [6.591, 6.783, 10.366], [5.519, 15.096, 9.139], [14.25, 7.93, 11.859], [15.204, 12.925, 10.592], [7.227, 13.275, 2.569], [8.43, 6.368, 3.274], [3.354, 2.949, 4.295], [1.484, 0.681, 7.492], [8.93, 8.684, 6.194], [0.442, 10.672, 13.937], [3.515, 12.85, 0.859], [11.811, 14.17, 1.714], [0.056, 0.385, 3.918], [3.586, 2.378, 0.146], [9.686, 4.118, 6.048], [9.788, 4.388, 10.555], [10.12, 8.49, 10.215], [11.849, 14.14, 8.705], [2.106, 5.057, 11.893], [8.355, 0.701, 15.249], [8.999, 0.788, 11.021], [4.669, 8.061, 7.009], [7.443, 2.487, 3.012], [10.081, 12.684, 5.593], [4.211, 12.417, 11.86], [11.39, 1.822, 14.273], [4.059, 8.886, 15.049], [5.687, 2.963, 12.359], [13.171, 3.723, 13.169], [5.944, 11.805, 6.692], [12.5, 6.823, 7.88], [5.395, 9.36, 3.505], [10.627, 9.998, 13.735]]}}, "run_times": ["melt and quench on a learned NEP in LAMMPS, and an anneal on PET-MAD-S 1.6, 6 runs (100 atoms): 1,102 to 1,599 s each on 4 vCPUs (AMD EPYC).", "r²SCAN+rVV10 relaxation in VASP, 6 runs (100 atoms): 582 to 2,059 s each on 16 vCPUs (AMD EPYC, Intel Xeon).", "r²SCAN response to a field in VASP, with no result, 3 runs: 116 to 14,755 s each on 16 vCPUs (AMD EPYC).", "r²SCAN+rVV10 elastic constants in VASP, 6 runs (100 atoms): 936 to 1,760 s each on 16 vCPUs (AMD EPYC, Intel Xeon).", "HSE06 levels in VASP, 4 runs (100 atoms): 153 to 319 s each on 16 vCPUs (AMD EPYC).", "r²SCAN optical spectrum in VASP, 4 runs (100 atoms): 553 to 1,247 s each on 16 vCPUs (AMD EPYC).", "r²SCAN response to a field in VASP (100 atoms): 6,305 s on 16 vCPUs (AMD EPYC)."]}